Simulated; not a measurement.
{"material": "amorphous SiO₂/largely crystalline HfO₂ with an oxide layer of 75% Dy and 25% Sr", "family": "dipole layers between amorphous silica and largely crystalline hafnia", "design": {"dopant": "Dy", "codopant": "Sr", "share": 25}, "added_cations_1e14_per_cm2": {"Dy": 5.44, "Sr": 1.81}, "method": "Learned potentials made this structure. NEP89 quenched the two films, and PET-MAD relaxed them, and then, with every mass set to 25 u, melted the middle of the stack at 5000 K, held it at 3200 K for 4.5 ps, cooled it to 1400 K in 9 ps and then to 100 K, and relaxed it. r²SCAN in our DFT code at 500 eV (PAW, Γ point, dipole correction) then relaxed it for up to 12 steps, towards 0.12 eV/Å. Atoms tagged 0 stayed where the potentials put them, and those tagged 2 moved as one body. The undoped stacks' and crystalline oxides' values were calculated beforehand in our DFT code, with the same PAW files. A threshold shift is the vacuum step of a blank, which is the same stack with a layer of HfO₂, less this stack's. The learned potential is poor for open 4f shells, so it melted Y in place of Dy, and only the DFT relaxation tells the two apart. There Dy is trivalent, with its 4f electrons held in the core, so their levels are left out of the gap.", "check_against_measurements": "This method missed its check: for six elements, differences between mean shifts were 0.32 V off, where 0.25 was allowed and predicting no change gives 0.44. That supports a large change's direction, and not its size. The other quantities are unchecked. Measured with Dy alone, in other stacks: about −0.25 V from a 1 nm cap, of which an unknown share reached the interface (Van Elshocht et al., Journal of Vacuum Science and Technology B 27, 209, 2009). Measured with Sr alone, in other stacks: the most negative of five caps of unknown dose (Kirsch et al., Applied Physics Letters, 2008), whose shifts were 0.25 to 0.6 V in size (Sivasubramani et al., VLSI Symposium 2007).", "limits": "There is no silicon channel, gate metal or fixed charge, and the layer was put at the interface by hand. The potentials have no explicit long-range electrostatics. PET-MAD's energies favour large dipoles more than r²SCAN's do, so it probably exaggerates differences between layers. The slab's free faces can set its gap. The melt's height is fixed by an assumed volume for each oxide, which the added thickness mostly repeats.", "note": "This is one small glass. Its step scatters from glass to glass by 0.6 to 1.2 V, depending on the layer, so only the mean of many is a prediction. A state's shares are as our DFT code divides it among the atoms, and another division would give other shares.", "caution": "Some of these results are doubtful; see the notes after them.", "zero_of_the_shifts": "The blank only adds HfO₂ to HfO₂, which should shift nothing, yet its vacuum step lies 0.26 ± 0.05 V from that of the stack with no layer, for an unknown cause. So the zero of these shifts is unsure by about that much, and those from the blank were mostly more negative than the measured ones.", "threshold_shift_of_all_cells_V": {"mean": -0.654, "standard_error": 0.077, "cells": 128, "mean_from_the_stack_with_no_layer": -0.39}, "r2SCAN": {"vacuum_step_hafnia_less_silica_eV": 0.51, "slab_gap_eV": 3.545, "highest_filled_state_shares": {"Si": 0.0, "O": 0.96, "Hf": 0.04, "Sr": 0.0, "Dy": 0.0}, "lowest_empty_state_shares": {"Si": 0.19, "O": 0.69, "Hf": 0.01, "Sr": 0.03, "Dy": 0.09}, "threshold_shift_V": -2.111, "largest_force_left_eV_per_angstrom": 0.193, "dopants": {"Dy": {"effective_coordination_number": 5.27, "oxygen_bond_angstrom": 2.248, "share_of_its_oxygens_on_Si": 0.42, "share_of_its_oxygens_on_Hf": 0.58}, "Sr": {"effective_coordination_number": 5.24, "oxygen_bond_angstrom": 2.498, "share_of_its_oxygens_on_Si": 0.67, "share_of_its_oxygens_on_Hf": 0.33}}, "Si_O_Si_bridges": 43, "oxygens_on_one_Si": 10, "O_O_bonds": 0}, "structure_from_the_learned_potentials": {"cell_angstrom": [10.5, 10.5, 29.0], "elements": "Si Si Si Si O Si O O O O O O O O Si O Si O O O O Si Si O Si O Si Si O Si O Si O O Si O O Si Si O Si O O O Si O Si O O O O O O O O Si O O O Si O O O O O O Si O O O Si O O O O Hf Hf Hf O O Hf O Hf O Hf O O Hf O O Hf Hf O O Hf Hf O O Hf Hf O O O O Hf O O Hf O Hf O O Hf O O O O O O O Hf O O O O Hf Hf O O O O O Hf Hf O O O O O O O O Hf Hf Sr Dy Dy O O Dy Sr Dy O O O O O O O Dy O O Dy", "tags": "1011010101001010100110011001000000101001000111001101111100101101010111101222222221111221111221211111112211122121212122121112112122111222121222221111111111111111111", "positions_angstrom": [[1.811, 10.302, 14.552], [0.029, 0.477, 6.21], [3.552, 2.061, 11.506], [1.372, 0.995, 9.817], [0.359, 4.674, 5.57], [9.496, 2.616, 11.068], [9.82, 3.483, 7.593], [8.779, 1.227, 11.58], [0.684, 6.24, 7.78], [6.942, 10.214, 11.949], [0.181, 1.954, 5.558], [3.672, 9.9, 7.862], [10.337, 7.176, 10.348], [10.15, 7.222, 5.582], [4.315, 4.119, 9.4], [7.643, 7.976, 5.659], [10.372, 5.994, 9.202], [6.54, 6.491, 7.458], [8.519, 3.264, 5.29], [5.607, 0.184, 9.334], [3.148, 7.359, 12.168], [5.299, 6.483, 8.469], [2.772, 0.63, 7.26], [2.4, 5.363, 18.06], [8.442, 10.12, 11.409], [7.267, 3.893, 7.512], [9.726, 9.904, 8.731], [1.791, 4.467, 11.012], [4.418, 3.445, 7.961], [9.18, 8.419, 6.086], [9.658, 9.838, 5.41], [4.358, 3.107, 6.391], [4.987, 6.878, 5.379], [2.139, 1.494, 8.488], [1.998, 6.729, 13.078], [1.559, 10.446, 6.418], [2.574, 9.685, 13.22], [0.732, 6.16, 6.15], [6.57, 6.749, 5.869], [5.199, 7.986, 9.057], [3.713, 6.039, 6.042], [9.44, 8.628, 7.705], [3.912, 6.239, 7.646], [4.584, 2.857, 10.412], [4.549, 9.475, 9.246], [5.052, 8.881, 13.129], [8.556, 4.02, 8.467], [9.779, 0.637, 7.654], [2.487, 3.231, 11.936], [0.59, 7.576, 13.033], [2.232, 6.563, 5.649], [0.324, 2.123, 10.28], [5.445, 5.277, 9.552], [9.216, 8.894, 12.062], [8.369, 3.1, 9.859], [9.862, 7.373, 11.936], [7.074, 5.351, 5.219], [8.817, 5.601, 8.79], [9.673, 3.556, 12.301], [9.993, 3.36, 5.981], [0.496, 4.701, 10.029], [2.545, 0.96, 10.915], [3.708, 4.437, 5.694], [0.613, 10.062, 9.594], [3.584, 1.677, 6.302], [1.535, 5.386, 12.289], [7.146, 3.866, 5.887], [2.942, 4.761, 9.915], [3.816, 9.328, 10.709], [8.495, 9.985, 9.773], [3.699, 8.894, 12.295], [5.812, 2.971, 5.657], [4.049, 0.246, 20.241], [0.726, 6.752, 23.728], [7.729, 6.752, 23.721], [4.228, 0.133, 22.251], [5.978, 2.798, 23.351], [7.728, 0.135, 22.252], [5.978, 4.268, 21.958], [9.48, 6.797, 21.766], [9.477, 2.797, 23.358], [2.642, 0.549, 17.944], [1.223, 9.417, 18.223], [5.876, 6.88, 18.268], [2.358, 6.687, 19.58], [5.979, 6.796, 21.765], [9.479, 4.269, 21.967], [9.445, 0.514, 15.55], [0.282, 4.727, 15.743], [4.098, 5.678, 20.089], [4.018, 1.358, 16.523], [7.729, 5.383, 22.248], [7.724, 3.945, 23.778], [6.065, 4.488, 17.59], [0.728, 5.385, 22.254], [4.891, 8.462, 17.289], [7.769, 5.983, 20.217], [8.965, 5.834, 17.953], [7.267, 6.07, 16.749], [2.479, 1.618, 19.674], [0.796, 2.674, 19.292], [8.885, 2.333, 15.28], [2.475, 1.549, 21.768], [2.477, 9.521, 21.967], [9.597, 1.356, 19.321], [4.736, 9.965, 16.0], [8.859, 2.771, 18.172], [0.726, 0.135, 22.254], [5.98, 1.546, 21.768], [6.575, 7.583, 19.939], [2.474, 6.8, 21.77], [8.801, 6.742, 15.321], [4.228, 5.384, 22.25], [0.035, 7.872, 17.657], [4.23, 6.75, 23.724], [0.314, 0.324, 14.148], [9.477, 9.52, 21.962], [4.229, 3.943, 23.776], [3.032, 8.157, 18.177], [5.979, 9.518, 21.961], [5.842, 0.803, 19.576], [7.791, 0.632, 20.07], [0.819, 0.218, 19.977], [0.727, 1.503, 23.729], [10.04, 0.243, 17.583], [9.602, 7.06, 19.524], [2.478, 2.797, 23.354], [2.306, 6.358, 14.584], [7.726, 9.194, 23.779], [0.725, 9.195, 23.779], [0.614, 5.574, 20.005], [4.096, 2.814, 19.553], [4.231, 4.395, 18.389], [2.477, 8.048, 23.355], [4.229, 9.192, 23.778], [0.728, 3.946, 23.781], [5.784, 9.378, 18.851], [7.728, 1.503, 23.728], [0.949, 8.169, 19.858], [4.227, 1.501, 23.723], [2.478, 4.27, 21.965], [9.477, 1.548, 21.772], [5.978, 8.046, 23.351], [9.477, 8.047, 23.352], [2.332, 3.835, 14.795], [0.402, 7.092, 15.724], [7.079, 2.826, 16.57], [1.491, 9.256, 15.794], [5.726, 1.524, 17.798], [6.403, 1.451, 10.691], [7.227, 7.791, 13.794], [5.838, 0.198, 14.117], [3.444, 3.262, 16.852], [7.291, 4.639, 15.327], [2.631, 1.156, 15.003], [7.843, 10.107, 14.903], [6.054, 7.471, 15.902], [5.474, 1.994, 15.223], [8.256, 8.488, 19.627], [0.098, 4.319, 18.011], [8.836, 6.314, 12.516], [4.745, 1.437, 12.361], [9.123, 4.589, 14.236]]}, "structure_after_r2SCAN": {"cell_angstrom": [10.5, 10.5, 29.0], "elements": "Si Si Si Si O Si O O O O O O O O Si O Si O O O O Si Si O Si O Si Si O Si O Si O O Si O O Si Si O Si O O O Si O Si O O O O O O O O Si O O O Si O O O O O O Si O O O Si O O O O Hf Hf Hf O O Hf O Hf O Hf O O Hf O O Hf Hf O O Hf Hf O O Hf Hf O O O O Hf O O Hf O Hf O O Hf O O O O O O O Hf O O O O Hf Hf O O O O O Hf Hf O O O O O O O O Hf Hf Sr Dy Dy O O Dy Sr Dy O O O O O O O Dy O O Dy", "tags": "1011010101001010100110011001000000101001000111001101111100101101010111101222222221111221111221211111112211122121212122121112112122111222121222221111111111111111111", "positions_angstrom": [[1.536, 10.67, 14.09], [0.029, 0.477, 6.21], [3.492, 2.087, 11.489], [1.329, 0.979, 9.791], [0.359, 4.674, 5.57], [9.449, 2.586, 11.019], [9.82, 3.483, 7.593], [8.605, 1.278, 11.555], [0.684, 6.24, 7.78], [6.816, 10.17, 11.798], [0.181, 1.954, 5.558], [3.672, 9.9, 7.862], [10.345, 7.271, 10.225], [10.15, 7.222, 5.582], [4.282, 4.148, 9.39], [7.643, 7.976, 5.659], [10.364, 6.014, 9.181], [6.54, 6.491, 7.458], [8.519, 3.264, 5.29], [5.664, 0.175, 9.222], [2.862, 7.504, 11.914], [5.299, 6.483, 8.469], [2.772, 0.63, 7.26], [2.134, 5.664, 17.596], [8.344, 10.157, 11.36], [7.267, 3.893, 7.512], [9.726, 9.904, 8.731], [1.785, 4.544, 11.015], [4.418, 3.445, 7.961], [9.18, 8.419, 6.086], [9.658, 9.838, 5.41], [4.358, 3.107, 6.391], [4.987, 6.878, 5.379], [2.139, 1.494, 8.488], [1.856, 6.894, 12.997], [1.559, 10.446, 6.418], [2.358, 9.793, 12.972], [0.732, 6.16, 6.15], [6.57, 6.749, 5.869], [5.215, 7.982, 9.069], [3.713, 6.039, 6.042], [9.44, 8.628, 7.705], [3.912, 6.239, 7.646], [4.513, 2.877, 10.382], [4.583, 9.493, 9.181], [4.83, 8.898, 12.93], [8.556, 4.02, 8.467], [9.779, 0.637, 7.654], [2.446, 3.28, 11.884], [0.352, 7.54, 12.931], [2.232, 6.563, 5.649], [0.191, 2.044, 10.15], [5.448, 5.275, 9.543], [9.074, 8.884, 11.96], [8.321, 3.115, 9.836], [9.716, 7.381, 11.754], [7.074, 5.351, 5.219], [8.817, 5.601, 8.79], [9.762, 3.571, 12.174], [9.993, 3.36, 5.981], [0.501, 4.757, 10.028], [2.446, 1.016, 10.926], [3.708, 4.437, 5.694], [0.635, 10.017, 9.551], [3.584, 1.677, 6.302], [1.557, 5.424, 12.332], [7.146, 3.866, 5.887], [2.94, 4.843, 9.911], [3.717, 9.439, 10.543], [8.488, 10.046, 9.732], [3.496, 8.999, 12.102], [5.812, 2.971, 5.657], [3.799, 0.611, 19.713], [0.436, 7.096, 23.225], [7.439, 7.095, 23.218], [3.938, 0.476, 21.747], [5.688, 3.141, 22.848], [7.438, 0.478, 21.749], [5.688, 4.612, 21.455], [9.19, 7.14, 21.262], [9.187, 3.14, 22.854], [2.33, 0.943, 17.453], [0.869, 9.824, 17.794], [5.26, 6.786, 17.552], [2.029, 7.019, 19.091], [5.689, 7.139, 21.262], [9.189, 4.612, 21.463], [9.408, 0.681, 15.131], [0.043, 4.995, 15.426], [3.922, 6.212, 19.589], [3.814, 1.609, 16.108], [7.439, 5.726, 21.744], [7.434, 4.288, 23.275], [5.989, 4.571, 17.203], [0.438, 5.728, 21.75], [4.412, 8.472, 16.634], [7.423, 6.087, 19.648], [8.738, 6.21, 17.403], [6.993, 6.191, 16.24], [2.255, 2.008, 19.205], [0.528, 3.014, 18.922], [8.786, 2.515, 14.962], [2.185, 1.892, 21.265], [2.187, 9.864, 21.464], [9.34, 1.727, 18.954], [4.332, 10.129, 15.59], [8.603, 3.149, 17.83], [0.436, 0.478, 21.75], [5.69, 1.889, 21.264], [6.036, 7.433, 19.309], [2.184, 7.143, 21.266], [8.517, 6.832, 14.8], [3.938, 5.727, 21.746], [-0.5, 8.429, 17.212], [3.94, 7.093, 23.22], [0.131, 0.73, 13.498], [9.187, 9.863, 21.458], [3.939, 4.286, 23.273], [2.558, 8.424, 17.574], [5.689, 9.861, 21.458], [5.66, 0.581, 19.046], [7.569, 0.828, 19.581], [0.545, 0.55, 19.527], [0.437, 1.846, 23.225], [9.774, 0.663, 17.199], [9.225, 7.468, 19.028], [2.188, 3.14, 22.85], [2.2, 6.749, 14.53], [7.436, 9.537, 23.275], [0.435, 9.538, 23.276], [0.28, 5.939, 19.492], [3.633, 3.404, 19.094], [4.057, 4.814, 17.847], [2.187, 8.391, 22.852], [3.939, 9.535, 23.274], [0.438, 4.289, 23.278], [5.284, 9.268, 18.243], [7.438, 1.846, 23.224], [0.605, 8.485, 19.364], [3.937, 1.844, 23.219], [2.188, 4.613, 21.461], [9.187, 1.892, 21.268], [5.688, 8.389, 22.848], [9.187, 8.39, 22.848], [2.055, 4.09, 14.516], [-0.007, 7.295, 15.478], [6.926, 2.918, 16.242], [0.929, 9.796, 15.369], [5.453, 1.621, 17.466], [6.334, 1.484, 10.626], [6.91, 7.671, 13.207], [5.766, 0.146, 13.959], [3.446, 3.581, 16.312], [7.022, 4.724, 14.87], [2.434, 1.467, 14.535], [7.816, 10.235, 14.59], [5.859, 7.673, 15.358], [5.399, 2.024, 14.877], [7.629, 8.598, 19.135], [-0.19, 4.619, 17.67], [8.656, 6.259, 12.081], [4.71, 1.398, 12.241], [8.954, 4.665, 13.947]]}, "notes_on_the_results": {"known_limit": "Where our DFT code holds a lanthanide's 4f shell in the core, it uses pslibrary's PAW files with an added f projector. That projector was set by agreement with VASP, so a repeat in VASP isn't wholly independent. "}, "run_times": ["melt and quench of 2 cells with the learned potential PET-MAD, 64 runs (163 atoms): 3,008 to 5,317 s each on 4 vCPUs (AMD EPYC, Intel Xeon).", "r²SCAN relaxation in our DFT code, 128 runs (163 atoms): 132 to 800 s each on 16 vCPUs (AMD EPYC, Intel Xeon).", "HSE06 single point in our DFT code, 4 runs (163 atoms): 485 to 1,202 s each on 16 vCPUs (AMD EPYC, Intel Xeon)."]}